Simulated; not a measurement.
{"formula": "KMgMnCl6", "space_group": "C2/c", "property": "refractive index and optical absorption", "method": {"name": "r²SCAN+U+rVV10 by independent particles, moved to HSE06's gap, without excitons, local fields, phonons or spin–orbit coupling", "program": "dft", "known_error": "We have no test on magnets, and in our tests on 54 other crystals with direct gaps over 1.2 eV, it missed the refractive index measured below the gap by 3% on average."}, "notes": ["The onsets share the error of HSE06's gap. In our tests on 44 magnetic insulators of 3d metals, HSE06 missed the measured gap, mostly an edge of absorption, by 0.7 eV on average, and was usually too wide.", "Coordinates of k are in the reciprocal axes of the conventional cell.", "The remaining notes are on the crystal's structure and ground state.", "In our tests on five chlorides and bromides, the gap in r²SCAN with a U was up to 1.5 eV too narrow.", "r²SCAN+U+rVV10 can choose the wrong magnetic order, or give one to a crystal that really has none."], "caution": "Some of these results are doubtful; see the notes after them.", "structure": {"cell": {"a": 6.53, "b": 10.664, "c": 13.592, "beta": 92.51}, "sites": [["K", "4a", 0, 0, 0], ["Mg", "4e", 0, 0.3248, 0.25], ["Mn", "4e", 0, 0.6685, 0.25], ["Cl", "8f", 0.1278, 0.4905, 0.8516], ["Cl", "8f", 0.1758, 0.1829, 0.8471], ["Cl", "8f", 0.1889, 0.1852, 0.3596]], "relaxed_in": "r²SCAN+U+rVV10 (U = 1.7 eV on Mn)", "starting_structure": "a calculated one from the Alexandria database"}, "values": {"refractive_index_at_long_wavelengths": 1.79, "electronic_permittivity": 3.21, "refractive_index_at_589_nm": 1.82, "refractive_index_at_589_nm_by_polarisation": {"at 31° from a": 1.6, "at 33° from c": 1.89, "along b": 1.95}, "birefringence_at_long_wavelengths": 0.217, "birefringence_at_589_nm": 0.35, "abbe_number": null, "onset_of_direct_absorption_at_1_per_μm_eV": 1.86, "onset_above_band_gap_eV": 0.08, "onset_of_direct_absorption_at_10_per_μm_eV": 2.69, "direct_absorption_at_589_nm_per_μm": 0.027, "efficiency_of_an_ideal_solar_cell_0.5_μm_thick_by_direct_absorption_percent": 15.2}, "ground_state": {"method": "r²SCAN+U+rVV10", "program": "dft", "energy_above_hull_meV_per_atom": 35, "magnetic_order": "ferromagnetic", "kind_of_order_is_decided_in_this_method": false}, "notes_on_the_results": {"notes": ["Every transition is moved up by 1.10 eV, which makes the least direct gap 1.85 eV, as in HSE06. The band gap in HSE06 is 1.78 eV, and without phonons nothing is absorbed between the two.", "The transition across r²SCAN+U+rVV10's least direct gap, at a point near k = (0, 0.59, 0), is forbidden or nearly so: its Kane energy 2|p|²/m is under 0.01 eV. The first transition at that point whose mean Kane energy is 1 eV or more lies 2.96 eV higher.", "Some polarisation reaches 1 per μm at 1.85 eV, but from 2.07 to 2.45 eV none does, and only at 2.77 eV do they all. The first polarisation lies at 4° from a and the last at 42° from a, 38° apart. In between, the strongest absorption falls back to 0.00 per μm, at 2.22 eV.", "Up to 9 eV, the mean ε₂, smoothed by 0.1 eV, has 7 peaks, of which the lowest in energy and the most prominent are 0.47 at 1.9 eV, 1.6 at 2.8 eV, 1.6 at 3.6 eV and 2.0 at 4.8 eV.", "Light of 589 nm lies above the direct gap, so the index there is the real part of a complex one, which we haven't tested and which can change fast with the wavelength. The mean index rises by 0.0997 from 656 to 486 nm, for an Abbe number of 8.3, which doesn't count, since the crystal absorbs at or near those wavelengths.", "Sunlight (AM1.5G) offers 20.2 mA/cm² above the band gap of 1.78 eV, of which a film 500 nm thick on a mirror, with no reflection at its front, absorbs 11.2 by direct transitions. With only the radiative loss of a perfect absorber with that gap, a film's efficiency would be 15.2%. That is as uncertain as the absorption near the edge.", "The shift exceeds the gap that it corrects, so the strength of the absorption near the edge is uncertain. Where that absorption is strong, the index is uncertain too, even at long wavelengths. In a magnet one shift for all transitions is crude, and those within an ion's own shell, which colour many such crystals, are missing.", "A weaker band lies below the main absorption, and the onset at 1 per μm may be either's.", "The remaining notes are on the crystal's structure and ground state.", "The crystal's relaxation began in space group P-31c with 18 atoms in the primitive cell, and didn't keep that symmetry.", "The magnetic order is undecided, since the lowest states are too close to rank with confidence.", "The gap depends on the order: in r²SCAN+U+rVV10 and on the same k-points, another state, with opposed spins and no net moment, has a gap that is 0.05 eV wider."]}, "run_times": {"this_property": ["HSE06 single point with band energies (18 atoms, 24 k-points, bands at 4 k-points, spin-polarised): 1.9 min on 16 vCPUs (Intel Xeon).", "r²SCAN+U+rVV10 single point with independent-particle optics (18 atoms, 96 k-points, 48-point k-mesh for the optics, 176 bands, k·p interpolation between the k-points, spin-polarised): 2.2 min on 16 vCPUs (Intel Xeon).", "r²SCAN+U+rVV10 single point with independent-particle optics (18 atoms, 96 k-points, 1 k-point for the optics, 38 empty bands, spin-polarised): 2.1 min on 16 vCPUs (Intel Xeon).", "Together these used 1.7 vCPU-hours."]}}